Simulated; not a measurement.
{"formula": "SrYGa", "space_group": "Pnma", "property": "refractive index and optical absorption", "method": {"name": "r²SCAN by independent particles, moved to HSE06's gap, without excitons, local fields, phonons or spin–orbit coupling", "program": "dft"}, "notes": ["Coordinates of k are in the reciprocal axes of the conventional cell.", "The remaining notes are on the crystal's structure and ground state.", "In an intermetallic compound, boride, carbide or silicide of a transition metal, the gap in r²SCAN can be too wide as well as too narrow."], "caution": "Some of these results are doubtful; see the notes after them.", "values": {"refractive_index_at_589_nm": null, "onset_of_direct_absorption_at_1_per_μm_eV": null}, "structure": {"cell": {"a": 8.365, "b": 5.102, "c": 8.621}, "sites": [["Sr", "4c", 0.0231, 0.25, 0.1761], ["Y", "4c", 0.1483, 0.25, 0.5859], ["Ga", "4c", 0.294, 0.25, 0.9035]], "relaxed_in": "r²SCAN", "starting_structure": "a calculated one from the Alexandria database"}, "ground_state": {"method": "r²SCAN", "program": "dft", "energy_above_hull_meV_per_atom": 72, "magnetic_order": "none"}, "notes_on_the_results": {"notes": ["The unshifted direct gap is under 0.15 eV. The dipoles grow as one over that gap, and a shift doesn't shrink them, so the absorption near the edge can be far too high. So none of the figures in these notes is given as a value.", "Optical spectrum by independent particles, in the DFT code with r²SCAN, without excitons, local fields, phonons or spin–orbit coupling. Every transition is moved up by 0.15 eV, which makes the least direct gap 0.30 eV, as in HSE06. That is also its band gap, to within 0.02 eV.", "The transition across r²SCAN's least direct gap, at a point near k = (0.08, 0, 0), is weak: its Kane energy 2|p|²/m is 0.68 eV, as a mean over polarisations (0.00 along a, 2.0 along b and 0.00 along c). The first one at that point whose mean Kane energy is 1 eV or more lies 1.95 eV higher.", "Averaged over polarisations, absorption reaches 1 per μm (10⁴ cm⁻¹) at 0.31 eV, which is 0.02 eV above the band gap of 0.29 eV, and 10 per μm at 0.66 eV. At 589 nm (2.10 eV) it is 55 per μm.", "Some polarisation reaches 1 per μm at 0.30 eV, and at 0.59 eV all of them do, a spread of 0.28 eV. By axis, it is first reached at 0.55 eV along a, 0.30 eV along b and 0.59 eV along c.", "Up to 7 eV, the mean ε₂, smoothed by 0.1 eV, has a peak of 30 at 1.2 eV.", "With the ions held, the mean permittivity is 30.10 in the static limit, for a long-wave index of 5.49 and a birefringence of 0.225. At 589 nm the mean refractive index is 3.09 (3.05 along a, 3.43 along b and 2.82 along c), with a birefringence of 0.607. That photon's energy lies above the direct gap, so the index there is the real part of a complex one, and can change fast with the wavelength. The mean index doesn't rise from 656 nm to 486, where it is 3.30 and 2.80, so it has no Abbe number.", "Sunlight (AM1.5G) offers 69.0 mA/cm² above the band gap of 0.29 eV, of which a film 500 nm thick on a mirror, with no reflection at its front, absorbs 68.1. With only the radiative loss of a perfect absorber with that gap, the film's efficiency would be 4.5%.", "The shift exceeds the gap that it corrects, so the strength of the absorption near the edge is uncertain."], "on_the_method": {"known_error": "Our tests don't cover a spectrum that fails its checks."}}, "run_times": {"this_property": ["HSE06 single point with band energies, 3 runs (12 atoms, 54 k-points): from 43 s (bands at 7 k-points) to 58 s (bands at 8 k-points) on 16 vCPUs (Intel Xeon), summing to 2.6 min.", "r²SCAN single point with independent-particle optics (12 atoms, 90 k-points, 45-point k-mesh for the optics, 173 bands, k·p interpolation between the k-points): 2.1 min on 4 vCPUs (Intel Xeon).", "r²SCAN single point with independent-particle optics (12 atoms, 90 k-points, 1 k-point for the optics, 57 empty bands): 48 s on 4 vCPUs (Intel Xeon).", "Together these used 53 vCPU-minutes."]}}